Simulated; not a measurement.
{"formula": "Hf4MnCuP2", "space_group": "Pm", "property": "electric field gradients and quadrupole couplings", "method": {"name": "r²SCAN", "program": "dft", "known_error": "In our tests on 74 crystals, none a known magnet or with a U, 83 quadrupole couplings lay typically 10% from the measured ones, but small ones can be far off, and in four salts with nearly degenerate d orbitals Fe's Mössbauer splittings were mostly 1.6 to 3 times too large."}, "notes": ["The gradients are for atoms at rest. Vzz is the tensor's principal value of largest size. A coupling is the size of eQVzz/h, for the isotope's tabulated quadrupole moment Q (Stone, IAEA, INDC(NDS)-0833, 2021). A site's number counts its element's sites in the structure's order.", "Spin–orbit coupling is left out, which can move the gradients at and beside Hf. In our tests it moved some heavy elements' by next to nothing, and Bi's in Bi₂Se₃ by over half.", "The gradients are those of the magnetic state, whose order, uneven filling of the orbitals or slight distortion can give a site a gradient or an asymmetry that the structure's symmetry forbids. Where it makes a site's atoms differ, the largest is given. An NQR line leaves out the hyperfine field of that order, which would split it.", "The remaining notes are on the crystal's structure and ground state.", "r²SCAN can give a metal moments that are too large, or that the real one lacks, and can choose the wrong order."], "caution": "Some of these results are doubtful; see the notes after them.", "values": {"sites": {"Hf1": {"Vzz_1e21_V_per_m2": 8.02, "asymmetry": 0.35, "isotope": "177Hf", "quadrupole_coupling_size_MHz": 654, "highest_NQR_line_MHz": 138}, "Hf2": {"Vzz_1e21_V_per_m2": -13.6, "asymmetry": 0.3, "isotope": "177Hf", "quadrupole_coupling_size_MHz": 1106, "highest_NQR_line_MHz": 235}, "Hf3": {"Vzz_1e21_V_per_m2": 8.4, "asymmetry": 0.11, "isotope": "177Hf", "quadrupole_coupling_size_MHz": 685, "highest_NQR_line_MHz": 147}, "Hf4": {"Vzz_1e21_V_per_m2": 7.74, "asymmetry": 0.96, "isotope": "177Hf", "quadrupole_coupling_size_MHz": 630, "highest_NQR_line_MHz": 122}, "Mn": {"Vzz_1e21_V_per_m2": 4.54, "asymmetry": 0.47, "isotope": "55Mn", "quadrupole_coupling_size_MHz": 36.2, "highest_NQR_line_MHz": 10.4}, "Cu": {"Vzz_1e21_V_per_m2": 3.74, "asymmetry": 0.93, "Vzz_axis": "along b", "isotope": "63Cu", "quadrupole_coupling_size_MHz": 19.9, "highest_NQR_line_MHz": 11.3}, "P1": {"Vzz_1e21_V_per_m2": 1.51, "asymmetry": 0.09}, "P2": {"Vzz_1e21_V_per_m2": -1.64, "asymmetry": 0.72}}}, "structure": {"cell": {"a": 5.237, "b": 3.597, "c": 7.509, "beta": 109.38}, "sites": [["Hf", "1a", 0, 0, 0], ["Hf", "1a", 0.4908, 0, 0.4917], ["Hf", "1b", 0.064, 0.5, 0.6446], ["Hf", "1b", 0.5579, 0.5, 0.1417], ["Mn", "1a", 0.914, 0, 0.3584], ["Cu", "1b", 0.6402, 0.5, 0.7822], ["P", "1a", 0.4183, 0, 0.8595], ["P", "1b", 0.1431, 0.5, 0.2784]], "relaxed_in": "r²SCAN", "starting_structure": "a calculated one from the Open Quantum Materials Database"}, "ground_state": {"method": "r²SCAN", "program": "dft", "energy_above_hull_meV_per_atom": 61, "magnetic_order": "ferromagnetic"}, "notes_on_the_results": {"notes": ["By Löwdin's projections, Cu's d orbitals hold 9.59 electrons, and dxy + dx²−y² − (dxz + dyz)/2 − dz² is 0.00, with z along the axis of Vzz. These counts move charge from anions to cations, so they compare only between sites with like neighbours, and to about 0.03 electron. A positive imbalance makes Vzz more positive, but uneven p orbitals, which aren't counted, often outweigh it.", "At Hf1, Hf2, Hf3, Hf4, Mn, P1 and P2, a coarser mesh of k-points may change the gradient by up to a quarter, or by 0.04 × 10²¹ V/m² where it is small.", "Where the asymmetry is near 1, Vzz's sign and axis say little."]}, "run_times": {"this_property": ["r²SCAN single point with electric field gradients, 2 runs (8 atoms, spin-polarised): 4.3 min (1,386 k-points) and 8.6 min (3,024 k-points) on 16 vCPUs (AMD EPYC).", "r²SCAN single point (8 atoms, 672 k-points, spin-polarised): 2.6 min on 16 vCPUs (AMD EPYC).", "Together these used 4.1 vCPU-hours."]}}